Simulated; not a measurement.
{"formula": "Ba2SiAsP", "space_group": "Pmmn", "property": "relaxed structure and formation energy", "method": {"name": "r²SCAN+rVV10", "program": "dft"}, "notes": ["A learned potential took the relaxation's first steps, and DFT finished it. No distortion of lower symmetry was looked for, except any that an order of spins or orbitals brings, so the crystal may be unstable against one.", "The hull is built from a list of measured and predicted phases of these elements, in the same method. Most of those were relaxed by a learned potential and then loosely by DFT, which in a few left the potential's cell as it was.", "The states at the Fermi level are averaged over about 0.1 eV.", "Our list of phases has no other structure of this formula, so none was compared."], "structure": {"origin_choice": 2, "cell": {"a": 4.356, "b": 8.817, "c": 7.712}, "sites": [["Ba", "4e", 0.25, 0.0115, 0.2451], ["Si", "2a", 0.25, 0.25, 0.5892], ["As", "2a", 0.25, 0.25, 0.8911], ["P", "2b", 0.25, 0.75, 0.5367]], "relaxed_in": "r²SCAN+rVV10", "before_relaxation": {"source": "a calculated one from the Alexandria database", "space_group": "Pmmn", "origin_choice": 2, "cell": {"a": 4.4, "b": 8.936, "c": 7.8}, "sites": [["Ba", "4e", 0.25, 0.0085, 0.2472], ["Si", "2a", 0.25, 0.25, 0.5876], ["As", "2a", 0.25, 0.25, 0.8901], ["P", "2b", 0.25, 0.75, 0.5383]]}}, "values": {"formation_energy_eV_per_atom": -0.998, "energy_above_hull_meV_per_atom": 129, "cohesive_energy_eV_per_atom": 4.17, "band_gap_eV": 0.0, "states_at_fermi_level_per_eV_per_atom": 0.22, "unenhanced_sommerfeld_coefficient_mJ_per_K2_per_mol_of_atoms": 0.53, "density_g_per_cm3": 4.58, "volume_Å3_per_atom": 29.61, "magnetic_order": "none", "dimensions_of_bonding": 3, "is_polar": false, "nearest_neighbours_Å": {"Si–As": 2.33, "Si–P": 2.38, "Ba–P": 3.22}, "neighbours": {"Ba": "3 P (1 at 3.22 and 2 at 3.46 Å), 3 As (2 at 3.34 and 1 at 3.45 Å) and 3 Si (1 at 3.39 and 2 at 3.42 Å) [BaP₃As₃ octahedron, angles 74 to 100°]", "Si": "1 As at 2.33 Å and 2 P at 2.38 Å [SiAsP₂ trigonal plane]", "As": "1 Si at 2.33 Å and 6 Ba (4 at 3.34 and 2 at 3.45 Å)", "P": "2 Si at 2.38 Å (132° apart) and 6 Ba (2 at 3.22 and 4 at 3.46 Å)"}, "lowest_mixture_of_other_formulas": [{"formula": "Ba2SiAs2", "space_group": "P2_1/c", "share_of_atoms": 0.5, "formation_energy_eV_per_atom": -1.132, "structure_is_by_analogy": true}, {"formula": "Ba2SiP2", "space_group": "P2_1/c", "share_of_atoms": 0.5, "formation_energy_eV_per_atom": -1.12, "structure_is_by_analogy": true}], "energy_above_that_mixture_meV_per_atom": 129}, "notes_on_the_results": {"notes": ["Through its 3 As and 3 P, Ba shares faces with 2 Ba, edges with 6 Ba and 3 Si, and corners with 12 Ba (Ba–P/As–Ba 122 to 143°) and 3 Si. Through its 1 As and 2 P, Si shares edges with 6 Ba, and corners with 6 Ba and 2 Si (Si–P–Si 132°).", "The formation energy is relative to bcc Ba, diamond Si, grey As and black P (measured enthalpies usually start from red P or else from white P, which lies higher).", "No moments survive from a start with parallel spins.", "Its electrons could fill whole bands, but these overlap the next by at least 0.70 eV."], "on_the_method": {"known_error": "On compounds with a large volume per atom in our tests, it missed measured formation enthalpies by 0.06 eV per atom and volumes by 1.7% on average. Its competing phases and elements may have used any of our builds. Put on one zero, their energies agreed within 0.13 meV per atom in nine of ten, but about one magnetic run in fifty ended in another state."}}, "run_times": {"relaxation_and_ground_state": ["The learned potential PET-MAD, first guess at the structure, which DFT may not use (10 atoms): 14 s on 4 vCPUs (AMD EPYC).", "r²SCAN+rVV10 single point, 2 runs (10 atoms): 11 s (108 k-points, light settings) and 19 s (36 k-points, spin-polarised) on 4 vCPUs (Intel Xeon).", "r²SCAN+rVV10 single point, 2 runs (10 atoms): 6 s (320 k-points) and 6 s (108 k-points, spin-polarised, light settings) on 16 vCPUs (AMD EPYC).", "r²SCAN+rVV10 relaxation, 2 runs (10 atoms): 14 s (144 k-points, 6 steps) and 14 s (320 k-points, 4 steps) on 16 vCPUs (AMD EPYC).", "r²SCAN+rVV10 single point with band energies (10 atoms, 168 k-points, bands at 158 k-points): 13 s on 16 vCPUs (AMD EPYC).", "Together these used 17 vCPU-minutes."]}}